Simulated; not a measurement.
{"film": "amorphous InGaZnO₄ (cooled at 3 K/ps)", "defect": "one N in place of an O", "method": "Plane-wave PAW DFT in our DFT code, at the one k-point (¼, ¼, ¼) and at the film's own fixed lattice. r²SCAN found the structures, with the middle of a smooth cutoff at 330 eV in the searches and then at 540 eV. HSE06, DD-PBE0 and HISS are single points at those structures, at 510 eV. DD-PBE0 has 1/ε∞ = 0.275 of exact exchange, by the film's calculated ε∞, and HISS is a double range-separated hybrid. An even number of electrons was relaxed without spin, and then tested for a lower magnetic state in r²SCAN, but not in the hybrids. \"HSE06, relaxed\" is no single point, but has each structure converged again in HSE06. At each charge DFT relaxed starting structures about the site. Where a first round of those gave a form of the wanted sort, with an even number of electrons, a learned potential proposed more. The lowest form of that sort was taken, which needn't be the lowest in the cell. Where hops were searched, it then settled, step by step, into any lower minimum that it reaches with its charge kept, either over less than 0.2 eV or, if that minimum is no hop away, by a way no higher than its lowest hop. The film wasn't annealed about it. At −1 it's the ion N³⁻ at the chosen O's site, or within 2.5 Å of it. At 0 that N has one hole, and at +1 it's bonded to a neighbouring O, wherever the two then lie. A lone N with two holes, or one that is bonded to several O, wasn't searched. A single hole counts as trapped if two atoms have at least 0.45 of its spin in r²SCAN, by Hirshfeld's moments. r²SCAN tends to spread a hole, and to distort the film too little about it. It may find none where a hybrid would, and the hybrids' single points may bind one too weakly. That, or a missed form, would make the correlation energy U too low. A formation energy has the Fermi level at the same method's conduction edge, counts N from ½N₂ and O from ½O₂ at rest, and has Kumagai and Oba's correction for a charge's images. A level (q/q′) is the Fermi level at which those charges' lowest forms tie. Unless they say otherwise, levels are counted from the same method's conduction edge in the perfect cell, with its atoms at rest, so a positive one is in the band. The valence edge is that cell's highest filled level, and a level under it means that the holes would rather be in the band. Two charges' forms may lie at different places, and what is calculated from both then includes the energy of that move. A site that has no such form, as one that traps nothing, has no value. Two sites that lead to one form count once. Each quantity is over the sites that have it in all the methods shown, if there are at least four, and a method that lacks over a fifth of its sites isn't shown. Any groups are by the metals about the defect's anion, or for a level or a filling about the O that was taken out.", "film's_making": "The film is modelled by 8 cubic, periodic and stoichiometric cells of 168 atoms, with no surface and no hydrogen of their own. A learned potential cooled each from a melt, at 3 K/ps from 1,900 to 700 K, at no pressure. r²SCAN relaxed the cells to zero pressure, though a cube keeps a shear stress of about 1 GPa, and aged them: it put a vacancy (neutral, and +2) or a proton at each O, or a hydride beside each metal atom, relaxed, undid that and relaxed again, and kept any form that was over 0.04 eV lower with no O–O or metal–metal bond. A wider search can still find lower ones. A sputtered or ALD film isn't made so, and its structure may differ.", "known_errors": {"levels": "At 30 sites of ten such defects in three compositions, r²SCAN's search was repeated with up to twice the starts and other random shakes. Of their 55 forms, 51 kept their energy within 0.05 eV. The other four differed by 0.3 to 0.5 eV (20 to 35% of r²SCAN's mean gap), two each way, so a search can miss a lower form. In cells four times as large, relaxed again in r²SCAN at the lower cutoff and with no new search, 55 formation energies moved by 0.13 eV, and 39 levels by 0.12 (root mean squares; both about 9% of that gap). Those of charged added O, of two holes and of two trapped electrons moved by up to 0.5. At the same structures, 16 r²SCAN levels differed in VASP by 0.04 eV, and 47 formation energies by 0.08 (root mean squares; 3 and 6% of that gap). From each method's conduction edge, 27 two-electron levels of added O, and of N, F or Cl in an O's place, lay on average 0.60 eV higher in r²SCAN than in the RPA with G₀W₀'s edge, and 0.42 higher in HSE06 (20 and 14% of G₀W₀'s gap). DD-PBE0's and HISS's differed from the RPA's by 2 and 4% of it (root mean squares)."}, "lab_check": {"levels": "No energy or level of this defect in an amorphous film was compared with a measurement, so those and their trends with composition are unchecked. In crystals, the enthalpies of making Zn₃N₂, GaN and InN from their metals' oxides and N₂, with O₂ given off, were compared with measured ones, at 298 K and with r²SCAN's harmonic modes. HSE06's were 8% too low (0.39 eV for each N; a root mean square), which misses our bar of 0.2 eV, DD-PBE0's 8%, r²SCAN's 6% and HISS's 3%. HSE06's changes between metals were off by 22% of the measured changes, within our bar of 50%. In crystalline ZnO, the (0/−1) level's depth under the conduction edge was compared with a measured optical threshold. HSE06's was 45% too shallow (0.95 eV), which misses our bar of 0.3 eV, r²SCAN's 72%, DD-PBE0's 30% and HISS's 27%, though a threshold can overstate a level's depth. There HSE06 puts most of the neutral form's hole on N, as is observed. The level's change between oxides is unchecked. HSE06's gap of amorphous InGaZnO₄ is 21% under measured ones, and DD-PBE0's and HISS's are 8 to 9% over."}, "density_g/cm³": 5.88, "sites": "16 in 8 cells, each an O that was chosen at random, apart from its cell's others", "mean_gap_eV": {"r²SCAN": 1.47, "HSE06": 2.59, "DD-PBE0": 3.54, "HISS": 3.52, "HSE06, relaxed": 2.65}, "sites_with_a_form_from_r²SCAN's_search,_by_charge": {"+1": 16, "0": 16, "−1": 16}, "sites_with_both_even_charges,_by_the_stablest_at_the_conduction_edge": {"r²SCAN": {"−1": 16}, "HSE06": {"−1": 16}, "DD-PBE0": {"−1": 16}, "HISS": {"−1": 16}, "HSE06, relaxed": {"−1": 14}}, "the level (+1/−1) from the conduction edge, in eV": {"sites": 14, "mean": {"r²SCAN": -0.75, "HSE06": -0.94, "DD-PBE0": -1.35, "HISS": -1.36, "HSE06, relaxed": -0.97}, "standard_deviation": {"r²SCAN": 0.23, "HSE06": 0.21, "DD-PBE0": 0.21, "HISS": 0.22, "HSE06, relaxed": 0.21}, "least": {"r²SCAN": -1.14, "HSE06": -1.28, "DD-PBE0": -1.68, "HISS": -1.7, "HSE06, relaxed": -1.32}, "most": {"r²SCAN": -0.3, "HSE06": -0.53, "DD-PBE0": -0.94, "HISS": -0.98, "HSE06, relaxed": -0.55}}, "the level (+1/0) from the conduction edge, in eV": {"sites": 14, "mean": {"r²SCAN": -0.87, "HSE06": -0.92, "DD-PBE0": -1.35, "HISS": -1.48, "HSE06, relaxed": -0.95}, "standard_deviation": {"r²SCAN": 0.29, "HSE06": 0.29, "DD-PBE0": 0.3, "HISS": 0.37, "HSE06, relaxed": 0.29}, "least": {"HSE06": -1.25, "DD-PBE0": -1.71, "HISS": -1.97, "HSE06, relaxed": -1.26}, "most": {"r²SCAN": -0.16, "HSE06": -0.21, "DD-PBE0": -0.64, "HISS": -0.74, "HSE06, relaxed": -0.24}}, "the level (0/−1) from the conduction edge, in eV": {"sites": 16, "mean": {"r²SCAN": -0.63, "HSE06": -0.97, "DD-PBE0": -1.35, "HISS": -1.25, "HSE06, relaxed": -0.99}, "standard_deviation": {"r²SCAN": 0.31, "HSE06": 0.33, "DD-PBE0": 0.34, "HISS": 0.39, "HSE06, relaxed": 0.32}, "least": {"r²SCAN": -1.21, "HSE06": -1.72, "DD-PBE0": -2.15, "HISS": -2.25, "HSE06, relaxed": -1.72}, "most": {"r²SCAN": 0.0, "HSE06": -0.29, "DD-PBE0": -0.66, "HISS": -0.52, "HSE06, relaxed": -0.33}}, "the level (+1/−1) over the valence edge, in eV": {"sites": 14, "mean": {"r²SCAN": 0.72, "HSE06": 1.65, "DD-PBE0": 2.19, "HISS": 2.16, "HSE06, relaxed": 1.68}, "standard_deviation": {"r²SCAN": 0.24, "HSE06": 0.22, "DD-PBE0": 0.21, "HISS": 0.22, "HSE06, relaxed": 0.22}, "least": {"r²SCAN": 0.3, "HSE06": 1.27, "DD-PBE0": 1.81, "HISS": 1.8, "HSE06, relaxed": 1.28}, "most": {"HSE06": 2.06, "DD-PBE0": 2.58, "HISS": 2.52, "HSE06, relaxed": 2.11}}, "the level (+1/0) over the valence edge, in eV": {"sites": 14, "mean": {"r²SCAN": 0.6, "HSE06": 1.67, "DD-PBE0": 2.18, "HISS": 2.04, "HSE06, relaxed": 1.7}, "standard_deviation": {"r²SCAN": 0.28, "HSE06": 0.27, "DD-PBE0": 0.27, "HISS": 0.33, "HSE06, relaxed": 0.27}, "least": {"r²SCAN": 0.28, "HSE06": 1.37, "DD-PBE0": 1.9, "HISS": 1.69, "HSE06, relaxed": 1.38}, "most": {"r²SCAN": 1.31, "HSE06": 2.37, "DD-PBE0": 2.89, "HISS": 2.76, "HSE06, relaxed": 2.42}}, "the level (0/−1) over the valence edge, in eV": {"sites": 16, "mean": {"r²SCAN": 0.84, "HSE06": 1.63, "DD-PBE0": 2.19, "HISS": 2.27, "HSE06, relaxed": 1.66}, "standard_deviation": {"r²SCAN": 0.33, "HSE06": 0.35, "DD-PBE0": 0.36, "HISS": 0.41, "HSE06, relaxed": 0.35}, "least": {"r²SCAN": 0.22, "HSE06": 0.83, "DD-PBE0": 1.34, "HISS": 1.24, "HSE06, relaxed": 0.88}, "most": {"r²SCAN": 1.44, "HSE06": 2.28, "DD-PBE0": 2.85, "HISS": 2.98, "HSE06, relaxed": 2.31}}, "the correlation energy U, which is the second electron's level less the first's, in eV": {"sites": 14, "mean": {"r²SCAN": 0.25, "HSE06": -0.03, "DD-PBE0": 0.01, "HISS": 0.24, "HSE06, relaxed": -0.03}, "standard_deviation": {"r²SCAN": 0.42, "HSE06": 0.49, "DD-PBE0": 0.52, "HISS": 0.65, "HSE06, relaxed": 0.47}, "least": {"r²SCAN": -0.41, "HSE06": -0.87, "DD-PBE0": -0.94, "HISS": -1.11, "HSE06, relaxed": -0.8}, "most": {"r²SCAN": 0.98, "HSE06": 0.79, "DD-PBE0": 0.86, "HISS": 1.21, "HSE06, relaxed": 0.8}}, "the formation energy at charge +1, in eV": {"sites": 14, "mean": {"r²SCAN": 5.46, "HSE06": 5.62, "DD-PBE0": 6.06, "HISS": 6.28, "HSE06, relaxed": 5.64}, "standard_deviation": {"r²SCAN": 0.39, "HSE06": 0.37, "DD-PBE0": 0.37, "HISS": 0.4, "HSE06, relaxed": 0.37}, "least": {"r²SCAN": 4.56, "HSE06": 4.77, "DD-PBE0": 5.21, "HISS": 5.42, "HSE06, relaxed": 4.78}, "most": {"r²SCAN": 5.99, "HSE06": 6.16, "DD-PBE0": 6.62, "HISS": 6.93, "HSE06, relaxed": 6.18}}, "the formation energy at charge 0, in eV": {"sites": 16, "mean": {"r²SCAN": 4.59, "HSE06": 4.7, "DD-PBE0": 4.71, "HISS": 4.8, "HSE06, relaxed": 4.69}, "standard_deviation": {"r²SCAN": 0.19, "HSE06": 0.2, "DD-PBE0": 0.21, "HISS": 0.25, "HSE06, relaxed": 0.2}, "least": {"r²SCAN": 4.27, "HSE06": 4.35, "DD-PBE0": 4.36, "HISS": 4.4, "HSE06, relaxed": 4.35}, "most": {"r²SCAN": 5.13, "HSE06": 5.21, "DD-PBE0": 5.22, "HISS": 5.35, "HSE06, relaxed": 5.18}}, "the formation energy at charge −1, in eV": {"sites": 16, "mean": {"r²SCAN": 3.96, "HSE06": 3.73, "DD-PBE0": 3.36, "HISS": 3.55, "HSE06, relaxed": 3.69}, "standard_deviation": {"r²SCAN": 0.31, "HSE06": 0.28, "DD-PBE0": 0.28, "HISS": 0.3, "HSE06, relaxed": 0.28}, "least": {"r²SCAN": 3.49, "HSE06": 3.3, "DD-PBE0": 2.93, "HISS": 3.08, "HSE06, relaxed": 3.27}, "most": {"r²SCAN": 4.52, "HSE06": 4.26, "DD-PBE0": 3.89, "HISS": 4.15, "HSE06, relaxed": 4.21}, "HSE06's_mean_by_the_metals": {"In2GaZn": "3.66 at 5 sites", "In3Zn": "4.12 at 3 sites", "InGaZn2": "3.73 at 3 sites"}}, "the energy of filling the same site's vacancy from ½N₂, from charge 0 to −1, with electrons at the conduction edge, in eV": {"sites": 16, "mean": {"r²SCAN": 0.16, "HSE06": 0.1, "DD-PBE0": -0.33, "HISS": -0.53, "HSE06, relaxed": 0.07}, "standard_deviation": {"r²SCAN": 0.52, "HSE06": 0.51, "DD-PBE0": 0.51, "HISS": 0.53, "HSE06, relaxed": 0.51}, "least": {"r²SCAN": -0.8, "HSE06": -0.81, "DD-PBE0": -1.23, "HISS": -1.36, "HSE06, relaxed": -0.84}, "most": {"r²SCAN": 1.15, "HSE06": 1.06, "DD-PBE0": 0.63, "HISS": 0.49, "HSE06, relaxed": 1.02}}, "the energy of filling the same site's vacancy from ½N₂, from charge +2 to −1, with electrons at the conduction edge, in eV": {"sites": 14, "mean": {"r²SCAN": 0.26, "HSE06": -0.2, "DD-PBE0": -1.42, "HISS": -1.47, "HSE06, relaxed": -0.29}, "standard_deviation": {"r²SCAN": 1.07, "HSE06": 1.1, "DD-PBE0": 1.1, "HSE06, relaxed": 1.09}, "least": {"r²SCAN": -2.03, "HSE06": -2.65, "DD-PBE0": -3.9, "HISS": -4.12, "HSE06, relaxed": -2.73}, "most": {"r²SCAN": 1.78, "HSE06": 1.46, "DD-PBE0": 0.27, "HISS": 0.4, "HSE06, relaxed": 1.32}}}